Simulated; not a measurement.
{"formula": "PtTeCl", "space_group": "P4_2/mmc", "property": "electric field gradients and quadrupole couplings", "method": {"name": "r²SCAN+rVV10", "program": "dft", "known_error": "In our tests on 74 crystals, 83 quadrupole couplings of various elements lay typically 10% from the measured ones, and within 25% four times in five, though small ones can be far off."}, "notes": ["The gradients are for atoms at rest. Vzz is the tensor's principal value of largest size. A coupling is the size of eQVzz/h, for the isotope's tabulated quadrupole moment Q (Stone, IAEA, INDC(NDS)-0833, 2021).", "Spin–orbit coupling is left out, which can move the gradients at and beside Pt and Te. In our tests it moved some heavy elements' by next to nothing, and Bi's in Bi₂Se₃ by over half."], "caution": "Some of these results are doubtful; see the notes after them.", "structure": {"cell": {"a": 7.389, "c": 5.647}, "sites": [["Pt", "4j", 0.2572, 0, 0], ["Te", "4l", 0.2363, 0, 0.5], ["Cl", "4k", 0.2296, 0.5, 0.5]], "relaxed_in": "r²SCAN+rVV10", "starting_structure": "a calculated one from the Open Quantum Materials Database"}, "values": {"sites": {"Pt": {"Vzz_1e21_V_per_m2": null}, "Te": {"Vzz_1e21_V_per_m2": 4.51, "asymmetry": 0.75}, "Cl": {"Vzz_1e21_V_per_m2": -16.2, "asymmetry": 0.46, "Vzz_axis": "along c", "isotope": "35Cl", "quadrupole_coupling_size_MHz": 32.0, "highest_NQR_line_MHz": 16.6}}}, "ground_state": {"method": "r²SCAN+rVV10", "program": "dft", "energy_above_hull_meV_per_atom": 0, "magnetic_order": "none"}, "notes_on_the_results": {"notes": ["In 10²¹ V/m², Vzz comes out as +6.06 (asymmetry 0.40) at Pt. That isn't given as a value, since it's what is left of large parts that cancel, on which our codes have disagreed.", "By Löwdin's projections, Cl's p orbital along the axis of Vzz holds 1.97 electrons, and the two across it 1.73 each on average. These counts move charge from anions to cations, so they compare only between sites with like neighbours, and to about 0.03 electron. In our tests such counts followed large changes of a gradient, but not always those of about 10%.", "At Te, a coarser mesh of k-points may change the gradient by up to a quarter, or by 0.04 × 10²¹ V/m² where it is small."]}, "run_times": {"this_property": ["r²SCAN+rVV10 single point with electric field gradients, 2 runs (12 atoms): 8 s (300 k-points) and 16 s (576 k-points) on 16 vCPUs.", "r²SCAN+rVV10 single point (12 atoms, 300 k-points): 6 s on 16 vCPUs (AMD EPYC).", "Together these used 8.0 vCPU-minutes."]}}